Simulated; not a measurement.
{"material": "amorphous SiO₂/largely crystalline HfO₂ with an oxide layer of 50% Sm and 50% Sr", "family": "dipole layers between amorphous silica and largely crystalline hafnia", "design": {"dopant": "Sm", "codopant": "Sr", "share": 50}, "added_cations_1e14_per_cm2": {"Sm": 3.63, "Sr": 3.63}, "method": "Learned potentials made this structure. NEP89 quenched the two films, and PET-MAD relaxed them, and then, with every mass set to 25 u, melted the middle of the stack at 5000 K, held it at 3200 K for 4.5 ps, cooled it to 1400 K in 9 ps and then to 100 K, and relaxed it. r²SCAN in our DFT code at 500 eV (PAW, Γ point, dipole correction) then relaxed it for up to 12 steps, towards 0.12 eV/Å. Atoms tagged 0 stayed where the potentials put them, and those tagged 2 moved as one body. The undoped stacks' and crystalline oxides' values were calculated beforehand in our DFT code, with the same PAW files. A threshold shift is the vacuum step of a blank, which is the same stack with a layer of HfO₂, less this stack's. The learned potential is poor for open 4f shells, so it melted Y in place of Sm, and only the DFT relaxation tells the two apart. There Sm is trivalent, with its 4f electrons held in the core, so their levels are left out of the gap.", "check_against_measurements": "This method missed its check: for six elements, differences between mean shifts were 0.32 V off, where 0.25 was allowed and predicting no change gives 0.44. That supports a large change's direction, and not its size. The other quantities are unchecked. No measured shift was compared for Sm. Measured with Sr alone, in other stacks: the most negative of five caps of unknown dose (Kirsch et al., Applied Physics Letters, 2008), whose shifts were 0.25 to 0.6 V in size (Sivasubramani et al., VLSI Symposium 2007).", "limits": "There is no silicon channel, gate metal or fixed charge, and the layer was put at the interface by hand. The potentials have no explicit long-range electrostatics. PET-MAD's energies favour large dipoles more than r²SCAN's do, so it probably exaggerates differences between layers. The slab's free faces can set its gap. The melt's height is fixed by an assumed volume for each oxide, which the added thickness mostly repeats.", "note": "This is one small glass. Its step scatters from glass to glass by 0.6 to 1.2 V, depending on the layer, so only the mean of many is a prediction. A state's shares are as our DFT code divides it among the atoms, and another division would give other shares.", "caution": "Some of these results are doubtful; see the notes after them.", "zero_of_the_shifts": "The blank only adds HfO₂ to HfO₂, which should shift nothing, yet its vacuum step lies 0.26 ± 0.05 V from that of the stack with no layer, for an unknown cause. So the zero of these shifts is unsure by about that much, and those from the blank were mostly more negative than the measured ones.", "threshold_shift_of_all_cells_V": {"mean": -0.923, "standard_error": 0.067, "cells": 128, "mean_from_the_stack_with_no_layer": -0.659}, "r2SCAN": {"vacuum_step_hafnia_less_silica_eV": 1.138, "slab_gap_eV": 2.699, "highest_filled_state_shares": {"O": 0.95, "Si": 0.0, "Hf": 0.05, "Sm": 0.0, "Sr": 0.0}, "lowest_empty_state_shares": {"O": 0.65, "Si": 0.31, "Hf": 0.0, "Sm": 0.01, "Sr": 0.03}, "threshold_shift_V": -2.631, "largest_force_left_eV_per_angstrom": 1.296, "dopants": {"Sm": {"effective_coordination_number": 5.28, "oxygen_bond_angstrom": 2.316, "share_of_its_oxygens_on_Si": 0.26, "share_of_its_oxygens_on_Hf": 0.68}, "Sr": {"effective_coordination_number": 4.45, "oxygen_bond_angstrom": 2.503, "share_of_its_oxygens_on_Si": 0.65, "share_of_its_oxygens_on_Hf": 0.35}}, "Si_O_Si_bridges": 43, "oxygens_on_one_Si": 9, "O_O_bonds": 0}, "HSE06_on_that_structure": {"vacuum_step_hafnia_less_silica_eV": 1.108, "slab_gap_eV": 3.658}, "structure_from_the_learned_potentials": {"cell_angstrom": [10.5, 10.5, 29.0], "elements": "O Si Si O O Si Si O O Si O O Si O O O O O Si O O O O O O O O O Si O O Si O O O Si Si O O O Si O O O Si O O Si O O Si Si Si O Si O O O O Si O O Si Si Si O Si Si O O O O Hf Hf O Hf Hf O O O Hf Hf O O O O O O O O O O Hf O O O Hf Hf Hf O O O O O O Hf O Hf O O O O O O O O O Hf Hf Hf O O O Hf O O O Hf O O Hf Hf Hf O O Hf O O Hf O O Hf O Hf Sm O Sr O Sm O O O Sm O O O O Sm Sr Sr Sr O", "tags": "100010111110100100110000101010101110111100001000010111000110101000100110121112112212122212122221121221112221121211222221211111121211212222111122111111111111111111", "positions_angstrom": [[8.154, 10.317, 18.324], [2.773, 7.508, 5.929], [5.548, 6.995, 6.733], [3.584, 1.217, 7.674], [2.882, 0.386, 10.012], [3.217, 6.475, 8.439], [10.311, 5.106, 10.464], [1.264, 10.064, 11.876], [4.937, 9.797, 8.97], [4.051, 8.882, 13.079], [8.151, 2.444, 9.195], [2.497, 7.604, 7.528], [2.285, 9.535, 10.721], [8.548, 8.969, 5.771], [0.393, 4.509, 6.508], [9.437, 8.876, 12.108], [6.854, 7.806, 7.245], [10.115, 5.268, 8.871], [4.144, 0.744, 9.084], [1.288, 8.703, 9.683], [9.142, 8.653, 8.341], [6.147, 5.694, 5.971], [2.276, 0.732, 5.542], [8.913, 0.657, 7.308], [1.31, 4.599, 10.847], [10.33, 0.14, 5.164], [9.506, 6.81, 16.63], [8.212, 4.478, 7.215], [10.164, 10.235, 11.556], [4.796, 1.503, 5.392], [9.152, 4.043, 11.018], [2.027, 4.667, 6.461], [3.082, 6.424, 10.057], [6.608, 7.91, 10.133], [5.169, 1.899, 9.613], [0.05, 9.358, 8.762], [5.224, 3.523, 9.354], [3.54, 10.158, 13.837], [5.635, 8.654, 12.958], [0.668, 7.142, 13.349], [6.69, 4.342, 6.672], [7.545, 0.778, 5.048], [4.416, 7.71, 5.777], [2.776, 3.269, 6.052], [6.343, 9.265, 9.498], [5.593, 3.934, 7.814], [2.401, 5.958, 5.493], [9.656, 5.201, 7.323], [9.346, 6.672, 6.712], [7.303, 2.43, 11.811], [8.824, 0.057, 5.776], [2.923, 4.966, 10.876], [9.759, 7.313, 12.549], [10.026, 10.439, 9.925], [1.202, 10.078, 5.869], [2.55, 5.073, 7.949], [4.798, 6.534, 8.093], [9.954, 6.509, 11.144], [3.795, 3.986, 9.879], [6.364, 1.635, 5.805], [6.474, 4.228, 10.186], [6.475, 1.238, 7.387], [7.762, 3.258, 10.555], [3.366, 1.736, 6.158], [7.773, 1.135, 8.37], [0.888, 9.844, 7.459], [1.991, 7.043, 14.361], [8.456, 7.984, 7.037], [6.737, 3.186, 5.56], [3.666, 4.957, 12.274], [7.406, 10.436, 9.414], [1.851, 8.677, 5.276], [7.899, 3.518, 19.73], [4.55, 2.216, 23.526], [7.687, 1.681, 14.845], [9.963, 0.854, 18.393], [1.142, 8.477, 19.868], [2.799, 1.067, 23.951], [6.452, 9.93, 20.306], [9.747, 9.654, 15.381], [2.797, 10.133, 22.423], [6.303, 10.132, 22.421], [9.576, 2.24, 19.778], [4.55, 3.468, 21.945], [1.005, 4.651, 18.199], [6.302, 8.759, 23.891], [9.8, 8.758, 23.903], [8.061, 8.72, 21.94], [2.011, 5.609, 15.112], [2.798, 6.32, 23.952], [9.31, 4.087, 14.955], [4.55, 0.744, 22.136], [9.798, 4.878, 22.427], [8.05, 5.996, 22.132], [6.301, 1.067, 23.95], [2.568, 9.909, 20.169], [2.805, 5.978, 18.593], [4.55, 7.466, 23.523], [7.923, 3.045, 16.27], [1.042, 8.72, 21.94], [8.052, 3.47, 21.943], [9.929, 9.97, 20.246], [8.452, 4.605, 17.891], [6.332, 4.74, 20.249], [1.049, 0.747, 22.134], [2.797, 4.879, 22.43], [4.549, 5.994, 22.137], [4.7, 3.536, 19.793], [9.816, 2.139, 16.848], [6.302, 3.508, 23.898], [6.599, 7.798, 15.757], [8.052, 0.747, 22.131], [9.694, 7.461, 19.786], [2.524, 7.061, 20.181], [1.049, 3.469, 21.947], [2.796, 8.759, 23.891], [6.3, 6.318, 23.95], [8.052, 2.214, 23.525], [6.3, 4.88, 22.427], [8.143, 8.857, 19.836], [4.551, 8.719, 21.94], [5.111, 10.005, 17.669], [1.093, 7.191, 18.09], [6.248, 0.796, 18.867], [6.588, 4.351, 15.422], [1.405, 1.806, 18.733], [9.777, 4.715, 20.24], [8.052, 7.466, 23.523], [2.746, 4.3, 20.26], [9.796, 3.506, 23.901], [9.853, 5.955, 18.495], [0.194, 8.44, 16.512], [1.046, 7.467, 23.524], [3.958, 7.253, 17.601], [9.797, 6.314, 23.952], [9.8, 10.128, 22.425], [9.8, 1.063, 23.952], [1.048, 5.995, 22.136], [5.688, 8.098, 17.456], [6.411, 2.212, 20.297], [4.23, 4.588, 18.191], [0.9, 3.356, 19.855], [2.8, 3.509, 23.902], [1.049, 2.213, 23.529], [7.895, 6.089, 15.337], [3.492, 8.783, 11.459], [7.531, 9.671, 14.283], [0.836, 9.788, 17.941], [8.771, 2.638, 13.304], [2.116, 2.585, 15.131], [7.114, 7.585, 18.703], [7.203, 2.371, 17.993], [0.74, 3.811, 16.03], [9.763, 0.93, 12.528], [1.76, 8.308, 15.372], [8.442, 6.826, 13.34], [3.411, 7.414, 13.634], [2.971, 0.28, 18.326], [3.979, 4.126, 14.684], [1.395, 0.375, 14.31], [5.676, 6.572, 11.808], [4.385, 1.766, 18.861]]}, "structure_after_r2SCAN": {"cell_angstrom": [10.5, 10.5, 29.0], "elements": "O Si Si O O Si Si O O Si O O Si O O O O O Si O O O O O O O O O Si O O Si O O O Si Si O O O Si O O O Si O O Si O O Si Si Si O Si O O O O Si O O Si Si Si O Si Si O O O O Hf Hf O Hf Hf O O O Hf Hf O O O O O O O O O O Hf O O O Hf Hf Hf O O O O O O Hf O Hf O O O O O O O O O Hf Hf Hf O O O Hf O O O Hf O O Hf Hf Hf O O Hf O O Hf O O Hf O Hf Sm O Sr O Sm O O O Sm O O O O Sm Sr Sr Sr O", "tags": "100010111110100100110000101010101110111100001000010111000110101000100110121112112212122212122221121221112221121211222221211111121211212222111122111111111111111111", "positions_angstrom": [[6.988, 11.528, 17.942], [2.773, 7.508, 5.929], [5.548, 6.995, 6.733], [3.584, 1.217, 7.674], [2.834, 0.32, 10.023], [3.217, 6.475, 8.439], [10.214, 5.253, 10.487], [1.181, 9.982, 11.847], [4.926, 9.838, 8.982], [3.797, 8.764, 13.106], [8.147, 2.421, 9.229], [2.497, 7.604, 7.528], [2.204, 9.459, 10.712], [8.548, 8.969, 5.771], [0.393, 4.509, 6.508], [9.18, 9.229, 11.831], [6.854, 7.806, 7.245], [10.115, 5.268, 8.871], [4.086, 0.752, 9.107], [1.228, 8.635, 9.666], [9.142, 8.653, 8.341], [6.147, 5.694, 5.971], [2.276, 0.732, 5.542], [8.913, 0.657, 7.308], [1.23, 4.804, 10.911], [10.33, 0.14, 5.164], [8.306, 8.339, 16.232], [8.212, 4.478, 7.215], [10.136, 10.494, 11.439], [4.796, 1.503, 5.392], [9.107, 4.148, 11.016], [2.027, 4.667, 6.461], [3.008, 6.537, 10.018], [6.516, 7.911, 10.132], [5.038, 1.957, 9.653], [0.05, 9.358, 8.762], [5.199, 3.575, 9.389], [3.658, 10.294, 13.602], [5.292, 8.15, 13.193], [0.05, 7.474, 13.284], [6.69, 4.342, 6.672], [7.545, 0.778, 5.048], [4.416, 7.71, 5.777], [2.776, 3.269, 6.052], [6.311, 9.286, 9.529], [5.593, 3.934, 7.814], [2.401, 5.958, 5.493], [9.656, 5.201, 7.323], [9.346, 6.672, 6.712], [7.384, 2.361, 11.875], [8.824, 0.057, 5.776], [2.848, 5.171, 10.945], [9.302, 7.64, 12.285], [10.122, 10.579, 9.784], [1.202, 10.078, 5.869], [2.55, 5.073, 7.949], [4.798, 6.534, 8.093], [9.745, 6.7, 11.016], [3.856, 4.181, 10.018], [6.364, 1.635, 5.805], [6.493, 4.161, 10.23], [6.475, 1.238, 7.387], [7.813, 3.215, 10.63], [3.366, 1.736, 6.158], [7.773, 1.135, 8.37], [0.888, 9.844, 7.459], [1.135, 7.787, 14.479], [8.456, 7.984, 7.037], [6.737, 3.186, 5.56], [3.496, 5.295, 12.372], [7.399, 10.428, 9.409], [1.851, 8.677, 5.276], [6.759, 4.895, 19.344], [3.382, 3.633, 23.143], [6.592, 2.606, 14.784], [8.748, 2.114, 18.165], [0.049, 9.83, 19.474], [1.631, 2.485, 23.567], [5.29, 11.312, 19.923], [8.703, 10.927, 14.701], [1.629, 11.551, 22.04], [5.134, 11.549, 22.038], [8.446, 3.622, 19.463], [3.381, 4.886, 21.561], [-0.208, 6.004, 17.883], [5.134, 10.176, 23.508], [8.632, 10.175, 23.519], [6.892, 10.138, 21.557], [1.131, 6.544, 15.539], [1.629, 7.737, 23.568], [8.544, 4.836, 14.645], [3.382, 2.162, 21.752], [8.629, 6.296, 22.044], [6.881, 7.414, 21.748], [5.132, 2.484, 23.566], [1.36, 11.34, 19.652], [1.595, 7.27, 18.129], [3.381, 8.884, 23.14], [6.991, 4.212, 15.867], [-0.127, 10.138, 21.557], [6.884, 4.888, 21.56], [8.759, 11.354, 19.898], [7.397, 5.949, 17.395], [5.16, 6.108, 19.812], [-0.12, 2.165, 21.751], [1.628, 6.297, 22.046], [3.38, 7.411, 21.754], [3.55, 4.905, 19.42], [8.719, 3.014, 16.426], [5.133, 4.926, 23.514], [5.522, 9.041, 15.795], [6.884, 2.165, 21.748], [8.58, 8.851, 19.374], [1.367, 8.382, 19.729], [-0.12, 4.887, 21.564], [1.627, 10.177, 23.508], [5.131, 7.736, 23.567], [6.884, 3.632, 23.142], [5.131, 6.298, 22.043], [6.978, 10.152, 19.505], [3.382, 10.136, 21.557], [4.025, 11.355, 17.219], [-0.058, 8.544, 17.633], [5.116, 2.155, 18.492], [5.652, 5.46, 15.019], [0.207, 3.309, 18.212], [8.59, 6.12, 19.847], [6.883, 8.884, 23.139], [1.594, 5.681, 19.843], [8.627, 4.924, 23.518], [8.708, 7.358, 18.047], [-0.904, 9.825, 16.024], [-0.122, 8.885, 23.141], [2.801, 8.53, 17.225], [8.628, 7.732, 23.569], [8.632, 11.546, 22.042], [8.631, 2.481, 23.569], [-0.121, 7.412, 21.753], [4.516, 9.392, 17.364], [5.24, 3.603, 19.893], [3.026, 5.818, 17.698], [-0.299, 4.76, 19.524], [1.631, 4.926, 23.519], [-0.12, 3.631, 23.146], [6.764, 7.328, 14.965], [3.37, 8.687, 11.484], [5.954, 10.864, 14.388], [-0.398, 11.127, 17.496], [8.572, 2.547, 13.689], [1.489, 2.918, 15.512], [5.915, 8.79, 18.603], [6.283, 3.628, 17.678], [-0.05, 4.471, 16.082], [10.072, 1.408, 12.222], [0.732, 9.333, 15.0], [7.904, 7.169, 12.885], [2.666, 7.814, 13.912], [1.818, 1.739, 17.659], [3.323, 5.382, 15.069], [1.598, 0.974, 13.868], [5.844, 6.279, 11.741], [3.272, 3.133, 18.444]]}, "notes_on_the_results": {"known_limit": "Where our DFT code holds a lanthanide's 4f shell in the core, it uses pslibrary's PAW files with an added f projector. That projector was set by agreement with VASP, so a repeat in VASP isn't wholly independent. "}, "run_times": ["melt and quench of 2 cells with the learned potential PET-MAD, 64 runs (162 atoms): 2,085 to 5,682 s each on 4 vCPUs (AMD EPYC, Intel Xeon).", "r²SCAN relaxation in our DFT code, 128 runs (162 atoms): 158 to 825 s each on 16 vCPUs (AMD EPYC, Intel Xeon).", "HSE06 single point in our DFT code, 4 runs (162 atoms): 717 to 1,024 s each on 16 vCPUs (Intel Xeon)."]}